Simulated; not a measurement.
{"formula": "AgGaO2", "space_group": "I-42d", "property": "lattice thermal conductivity", "of": {"temperature_K": 600}, "method": {"name": "the phonons' Boltzmann equation with three-phonon, four-phonon and isotope scattering, and wave-like tunnelling between branches, on forces from r²SCAN", "program": "The DFT code, phono3py 4.13 and FourPhonon 1.3, with our own scripts for the force constants", "known_error": "In our tests near 300 K, some in PBEsol, crystals that were too anharmonic for this method or had imaginary modes came out at 0.3 to 4 times the measured value."}, "notes": ["The crystal is taken as perfectly ordered, and any mixing of its elements on one kind of site, as in a solid solution, would usually lower the conductivity, and greatly if their masses differ widely.", "Wavevectors q are in the reciprocal axes of the conventional cell.", "The remaining notes are on the crystal's structure and ground state.", "r²SCAN puts Cu's and Ag's filled d levels too high, so such a compound's gap is typically 0.8 to 1.5 eV too narrow, and can close."], "caution": "Some of these results are doubtful; see the notes after them.", "structure": {"cell": {"a": 5.113, "c": 8.275}, "sites": [["Ag", "4a", 0, 0, 0], ["Ga", "4b", 0, 0, 0.5], ["O", "8d", 0.3373, 0.25, 0.125]], "relaxed_in": "r²SCAN", "starting_structure": "a calculated one from the Open Quantum Materials Database"}, "values": {"conductivity_W_per_m_K": null}, "ground_state": {"method": "r²SCAN", "program": "dft", "energy_above_hull_meV_per_atom": 88, "magnetic_order": "none"}, "notes_on_the_results": {"notes": ["The conductivity isn't settled, since at 600 K the calculated widths of its phonons are on average 20.2% of their frequencies, counting none as over 100%, and we trust this perturbation theory only up to 8%. Without four-phonon scattering, whose calculated rates are unsure once they are so high, the mean width would be 10.3%. The fitted force constants give no imaginary phonon.", "The solution itself came to 0.66 W/(m K), as a mean over directions. That and the figures below may be far off, and count as no values. In our tests, crystals that were too anharmonic mostly came out at 0.4 to 0.9 times their measured conductivities, but CuI at 4 times. The force constants were fitted to the forces in 140 randomly displaced supercells, with Born charges found by perturbation theory with r²SCAN.", "By direction, the solution came to 0.70 W/(m K) in the plane of a and b, and 0.58 along c.", "The heat capacity is 2.87 MJ/(m³ K). In displacements as large as classical thermal motion's, the cubic forces are 30% of the harmonic ones. The strongest bonds set that figure, which says little of a loosely held atom. Over all the modes, most of which carry little heat, the phonons' widths are on average 20.2% of their frequencies, and would be 10.3% without four-phonon scattering. Four-phonon collisions make 47% of the scattering of those that carry the heat.", "Half of the heat is carried by phonons below 100 cm⁻¹, and nine tenths below 300, in a spectrum that reaches 750 and whose widest gap runs from 522 to 672. Half is carried by free paths of over 0.44 nm, in modes that hold 6.1% of the heat capacity. Half is carried by phonons that are faster than 1.6 km/s, and half by those that live longer than 0.32 ps. These medians follow whichever modes still carry the heat, so more scattering can raise them.", "By frequency, in steps of 50 cm⁻¹ from zero, the shares of the heat are 24, 26, 18, 10, 8, 5, 2, 0, 1 and 3%, with 3% above 500. By branch, counted from the lowest at each wavevector, the first 6 carry 9, 7, 12, 5, 7 and 5%, and the other 18 together 55%.", "These are the 8 modes with the largest shares of the heat on this mesh of 1,134 wavevectors, each with its number of equivalent wavevectors, its frequency, speed and lifetime, and their joint share: branch 3 at q = (0, 0, 1/7), ×2, 24 cm⁻¹, 3.9 km/s, 3.1 ps, 2.2%; branch 1 at q = (1/9, 0, 0), ×4, 8 cm⁻¹, 2.0 km/s, 3.5 ps, 1.9%; branch 3 at q = (1/9, 0, 0), ×4, 33 cm⁻¹, 3.7 km/s, 0.92 ps, 1.7%; branch 3 at q = (1/9, 0, 1/7), ×8, 37 cm⁻¹, 3.1 km/s, 0.74 ps, 1.6%; branch 9 at q = (1/3, 1/9, 2/7), ×16, 140 cm⁻¹, 2.8 km/s, 0.41 ps, 0.9%; branch 9 at q = (1/3, 1/9, 1/7), ×16, 132 cm⁻¹, 2.5 km/s, 0.47 ps, 0.9%; branch 1 at q = (1/9, 1/9, 2/7), ×8, 23 cm⁻¹, 1.8 km/s, 1.6 ps, 0.8%; branch 9 at q = (2/9, 1/9, 3/7), ×16, 136 cm⁻¹, 2.5 km/s, 0.42 ps, 0.8%. The modes nearest Γ also stand for the longer waves that the mesh misses, so their shares, and those of the lowest frequencies, depend on the mesh. The four-phonon rates are sampled at random, so the lifetime and share of a mode that is scattered mostly that way can be far off.", "It would be 66% higher without four-phonon scattering, the same with one isotope of each element, and the same by relaxation times, which treat every collision as resisting the flow. Tunnelling between modes gives 69% of it, or 0.46 W/(m K), which is left out of the shares of the heat above. In grains of 100 nm, whose walls scatter every phonon, it is 0.66 W/(m K), or 100% as much. That includes 0.46 W/(m K) of tunnelling, which was calculated again with the walls' scattering added to the modes' widths. Of the heat in those grains, tunnelling aside, half is carried below 102 cm⁻¹ and nine tenths below 300, and the lowest three branches carry 27%. With tunnelling, the conductivity within such a grain is 0.70 W/(m K) along a, 0.70 along b and 0.58 along c. Tunnelling isn't calculated again for the mean values without four-phonon scattering and with one isotope of each element, but is held at 0.46 W/(m K).", "By the fitted force constants, the lowest optical mode at Γ is 49 cm⁻¹, moving the atoms mostly along c, with 98% of its kinetic energy on Ag; and the lowest mode of the waves that double the cell, at q = (1/2, 0, 1/2), is 22 cm⁻¹, moving the atoms mostly along c, with 73% of its kinetic energy on Ag and 18% on Ga. Under 40 cm⁻¹ the fit can be off by tens of cm⁻¹, and can hide a weak instability. A mode can be low because its atoms are heavy, so these shares needn't show which atom is held most loosely.", "At 600 K its phonons are strongly damped. Heat then also shifts their frequencies, which is left out, and can change the value by a third or more.", "A separate calculation of its harmonic spectrum, by frozen waves, found no imaginary mode at its own wavevectors.", "The remaining notes are on the crystal's structure and ground state.", "The crystal lies 88 meV per atom above another structure of this formula, one from the Materials Project in space group P6_3/mmc."]}, "run_times": {"this_property": ["Drawing of randomly displaced supercells: 1 s on 4 vCPUs (AMD EPYC).", "r²SCAN single point, 144 runs: from 9 s (24 atoms, 45 k-points) to 33 s (40 atoms, 84 k-points) on 16 vCPUs, summing to 41 min.", "r²SCAN DFPT permittivity and Born charges with their ground state (8 atoms, 400 k-points, further k-points of its own for the field's response): 40 s on 16 vCPUs (AMD EPYC).", "phono3py and FourPhonon, phonon Boltzmann transport with three-phonon scattering and randomly sampled four-phonon processes, after a fit of force constants to given forces (8 atoms, 1,134 three-phonon q-points): 3.2 min on 16 vCPUs (AMD EPYC).", "Together these used 12 vCPU-hours."]}}